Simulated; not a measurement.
{"formula": "KCu4AsS4", "space_group": "P2_1", "property": "spin–orbit splittings at the band edges", "method": {"name": "r²SCAN with spin–orbit coupling", "program": "dft", "known_error": "In our tests on 11 semiconductors with no atom heavier than tellurium, r²SCAN's split-off energies were typically 5% under the measured ones (in Carrier and Wei, arXiv:cond-mat/0403409), while its gaps are usually too narrow, and its spin splittings have had only one test against measurement (Sakano et al., arXiv:1205.3005)."}, "notes": ["The bands, and so the gap, were made self-consistent with spin–orbit coupling, with no atom moved.", "Coordinates of k are in the reciprocal axes of the conventional cell.", "The remaining notes are on the crystal's structure and ground state.", "r²SCAN puts Cu's and Ag's filled d levels too high, so such a compound's gap is typically 0.6 to 1.1 eV too narrow, and can close."], "values": {"r²SCAN_gap_without_the_coupling_eV": 1.43, "r²SCAN_gap_with_the_coupling_eV": 1.4, "valence_top_at": "near k = (0.12, 0, −0.08)", "conduction_bottom_at": "zone-boundary point k = (0, 0, 0.5)", "valence_spin_splitting_meV": 41, "valence_spin_splitting_coefficient_α_eV_Å": 0.36, "conduction_spin_splitting_meV": 0, "conduction_spin_splitting_coefficient_α_eV_Å": 0.07}, "structure": {"cell": {"a": 6.498, "b": 6.388, "c": 9.571, "beta": 102.97}, "sites": [["K", "2a", 0.1749, 0, 0.1363], ["Cu", "2a", 0.1347, 0.4907, 0.3889], ["Cu", "2a", 0.2065, 0.143, 0.5462], ["Cu", "2a", 0.4242, 0.1156, 0.8739], ["Cu", "2a", 0.48, 0.8543, 0.514], ["As", "2a", 0.3014, 0.6392, 0.7474], ["S", "2a", 0.0375, 0.4421, 0.6017], ["S", "2a", 0.1138, 0.9059, 0.8082], ["S", "2a", 0.3438, 0.4379, 0.9481], ["S", "2a", 0.4391, 0.622, 0.341]], "relaxed_in": "r²SCAN", "starting_structure": "a measured one from the Crystallography Open Database"}, "ground_state": {"method": "r²SCAN", "program": "dft", "energy_above_hull_meV_per_atom": 21, "magnetic_order": "none"}, "notes_on_the_results": {"notes": ["Without the coupling, neither edge is a threefold level that lies clear of the other bands, so no split-off energy is given.", "Spins at the valence edge: the band's two branches lie 41 meV apart. The edge lies 0.124 Å⁻¹ from Γ, where time reversal makes them meet, and 16 meV higher than the band there. Near Γ they part by 2αk, with a linear coefficient α of 0.36 eV Å roughly along [3 0 1] and next to nothing across it. The edge's offset is partly in a direction with less splitting, and parts the levels only as 0.087 Å⁻¹ would at the largest α. The spins keep mostly to one axis, roughly along [1 0 −1]. Their component along it makes up 100% of their squared length, with each direction of k weighted by its splitting squared. Rashba's pattern makes up 45% of the spins' squared length, with the same weights.", "Spins at the conduction edge: the band's two branches lie within 1 meV of each other. Near the zone-boundary point k = (0, 0, 0.5) they part by 2αk, with a linear coefficient α of 0.07 eV Å along [1 0 2], 0.05 along [0 1 0], and under 0.05 at right angles to both. The spins point towards the point or away from it, in a radial pattern, one way where k lies roughly along [2 0 −3] and the other way where it lies across that. Their component along any one axis makes up at most 60% of their squared length, with each direction of k weighted by its splitting squared. Rashba's pattern makes up 12% of the spins' squared length, with the same weights."]}, "run_times": {"this_property": ["r²SCAN+SOC single point with band energies (20 atoms, 24 k-points, with a search for the band edges over many further k-points): 2.3 min on 16 vCPUs (Intel Xeon)."]}}